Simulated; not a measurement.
{"formula": "LaPtGa6", "space_group": "P4/mmm", "property": "relaxed structure and formation energy", "method": {"name": "r²SCAN", "program": "dft", "known_error": "On alloys and other crystals with few anions or none in our tests, it missed measured formation enthalpies by 0.05 eV per atom and volumes by 1.5% on average. Its competing phases and elements may have used one too. Put on one zero, their energies agreed within 0.13 meV per atom in nine of ten, but about one magnetic run in fifty ended in another state."}, "notes": ["A learned potential took the relaxation's first steps, and DFT finished it. No distortion of lower symmetry was looked for, except any that an order of spins or orbitals brings, so the crystal may be unstable against one.", "The values with spin–orbit coupling rest on a further run, with no atom moved. All the others leave it out.", "The hull is built from a list of measured and predicted phases of these elements, in the same method. Most of those were relaxed by a learned potential and then loosely by DFT, which in a few left the potential's cell as it was.", "In our tests the cohesive energies of 22 transition metals missed by 0.4 eV per atom on average, and a compound carries its elements' errors in proportion.", "The states at the Fermi level are averaged over about 0.1 eV.", "A label such as Ga1 counts that element's sites, in the structure's order.", "The formation energy is relative to double hcp La, fcc Pt and α-Ga.", "Our list of phases has no other structure of this formula, so none was compared."], "values": {"formation_energy_eV_per_atom": -0.648, "energy_above_hull_meV_per_atom": 0, "cohesive_energy_eV_per_atom": 3.98, "band_gap_eV": 0.0, "states_at_fermi_level_per_eV_per_atom": 0.3, "unenhanced_sommerfeld_coefficient_mJ_per_K2_per_mol_of_atoms": 0.7, "density_g_per_cm3": 8.21, "volume_Å3_per_atom": 19.01, "magnetic_order": "none", "formation_energy_with_spin_orbit_eV_per_atom": -0.643, "band_gap_with_spin_orbit_eV": 0.0, "states_at_fermi_level_with_spin_orbit_per_eV_per_atom": 0.28, "dimensions_of_bonding": 3, "is_polar": false, "nearest_neighbours_Å": {"Ga–Ga": 2.42, "Pt–Ga": 2.57, "La–Ga": 3.32}, "neighbours": {"La": "16 Ga (8 at 3.32 and 8 at 3.41 Å)", "Pt": "8 Ga at 2.57 Å [cube]", "Ga1": "5 Ga (1 at 2.42 and 4 at 2.60 Å) and 4 La at 3.32 Å", "Ga2": "2 Pt at 2.57 Å, 7 Ga (2 at 2.60, 1 at 2.71 and 4 at 3.09 Å) and 2 La at 3.41 Å"}, "shortest_distances_of_other_pairs_Å": {"La–Pt": 3.98}, "lowest_mixture_of_other_formulas": [{"formula": "La2PtGa10", "space_group": "I4/mmm", "share_of_atoms": 0.812, "formation_energy_eV_per_atom": -0.631, "structure_is_by_analogy": true}, {"formula": "PtGa2", "space_group": "Fm-3m", "share_of_atoms": 0.188, "formation_energy_eV_per_atom": -0.63, "structure_is_from": "the Materials Project"}], "energy_above_that_mixture_meV_per_atom": -17}, "structure": {"cell": {"a": 4.373, "c": 7.955}, "sites": [["La", "1a", 0, 0, 0], ["Pt", "1b", 0, 0, 0.5], ["Ga", "2h", 0.5, 0.5, 0.1521], ["Ga", "4i", 0, 0.5, 0.3294]], "relaxed_in": "r²SCAN", "before_relaxation": {"source": "a calculated one from the Alexandria database", "space_group": "P4/mmm", "cell": {"a": 4.394, "c": 8.093}, "sites": [["La", "1a", 0, 0, 0], ["Pt", "1b", 0, 0, 0.5], ["Ga", "2h", 0.5, 0.5, 0.1499], ["Ga", "4i", 0, 0.5, 0.3288]]}}, "notes_on_the_results": {"notes": ["The relaxed crystal is itself among the listed phases, one built by analogy with a form of LaPdGa₆.", "No moments survive from a start with parallel spins."]}, "run_times": {"relaxation_and_ground_state": ["The learned potential PET-MAD, first guess at the structure, which DFT may not use (8 atoms): 23 s on 4 vCPUs (AMD EPYC).", "r²SCAN single point, 4 runs (8 atoms): from 6 s (192 k-points, light settings) to 14 s (576 k-points) on 4 vCPUs (AMD EPYC), summing to 43 s.", "r²SCAN relaxation (8 atoms, 294 k-points, 5 steps): 17 s on 4 vCPUs (AMD EPYC).", "r²SCAN relaxation (8 atoms, 576 k-points, 5 steps): 15 s on 16 vCPUs (AMD EPYC).", "r²SCAN single point with band energies (8 atoms, 294 k-points, bands at 160 k-points): 21 s on 4 vCPUs (AMD EPYC).", "r²SCAN single point with density of states (8 atoms, 128 k-points, 1,024-point k-mesh for the density of states): 17 s on 4 vCPUs (AMD EPYC).", "r²SCAN+SOC single point with density of states (8 atoms, 128 k-points, 1,024-point k-mesh for the density of states): 17 s on 16 vCPUs (AMD EPYC).", "Together these used 17 vCPU-minutes."]}}